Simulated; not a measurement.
{"formula": "SrCd2Sb2", "space_group": "P-3m1", "property": "an insulator's optical gap, which is its quasiparticle gap less the exciton's binding", "method": {"name": "G₀W₀ with the Wannier–Mott model, starting from the crystal as relaxed in r²SCAN+rVV10", "program": "dft", "as_run": ["Optical gap by G₀W₀, with the Wannier–Mott model in place of the Bethe–Salpeter equation, in the DFT code, from r²SCAN's states on its structure from r²SCAN+rVV10. Spin–orbit coupling, phonons and the ions' screening are left out."], "by_quantity": ["optical gap: G₀W₀ and the Wannier–Mott model, for the lowest exciton, which may be dark or indirect; with the binding by the Wannier–Mott model"], "in_general": "The lowest singlet exciton's binding energy is taken off G₀W₀'s gap from r²SCAN, which copper can make 1 eV too low. Spin–orbit coupling, phonons and the ions' screening are left out. The result missed 45 measured optical gaps above 3 eV by 0.4 eV on average, against HSE06's 0.8. It was 0.3 eV too high in d⁰ and f⁰ oxides under 5 eV, probably partly because our basis is incomplete, and averaged 0.3 too low above 5 eV. The DFT code calculates the quasiparticle levels and solves the equation. Our own scripts extrapolate both in k-points and basis, subtract the binding from the gap, and use the Wannier–Mott formula for an exciton that is too wide.", "caveats": ["No parameter was fitted to measurement, but r²SCAN is G₀W₀'s usual start here because it came nearest to measured gaps in tests, which may have included this crystal."]}, "notes": ["Optical gap by G₀W₀, with the Wannier–Mott model in place of the Bethe–Salpeter equation, in the DFT code, from r²SCAN's states on its structure from r²SCAN+rVV10. Spin–orbit coupling, phonons and the ions' screening are left out."], "structure": {"cell": {"a": 4.723, "c": 7.816}, "sites": [["Sr", "1a", 0, 0, 0], ["Cd", "2d", "1/3", "2/3", 0.3691], ["Sb", "2d", "1/3", "2/3", 0.7496]], "relaxed_in": "r²SCAN+rVV10", "starting_structure": "a measured one from the Crystallography Open Database"}, "values": {"optical_gap_by_G₀W₀_and_the_Wannier–Mott_model_in_eV": "0.67 (with the binding by the Wannier–Mott model)", "energy_of_the_lowest_direct_exciton_by_G₀W₀_and_the_Wannier–Mott_model_in_eV": 0.72, "excess_of_the_least_direct_gap_over_the_band_gap_by_G₀W₀_before_the_exciton_in_eV": 0.05, "binding_energy_of_the_exciton_that_the_optical_gap_counts_in_eV": "0.01 (by the Wannier–Mott model)", "band_gap_by_G₀W₀_before_the_exciton_in_eV": 0.68, "is_found_to_have_a_dark_or_weak_lowest_exciton_with_no_bright_line_within_0.4_eV_(counted_as_no_if_its_brightness_isn't_calculated)": false}, "notes_on_the_results": {"notes": ["Band gap by G₀W₀: 0.68 eV, indirect, from Γ to a point near k = (0, 0, 0.18). At their nearest, the two edges' k-points lie 0.15 Å⁻¹ apart. The least direct gap is 0.73 eV, at Γ. Here k is in the reciprocal axes of the conventional cell.", "The bands' curvature at r²SCAN's least direct gap suggests an exciton with a radius of 72 Å, too wide for the equation's k-meshes, so the equation wasn't tried. The Wannier–Mott model stands in, with r²SCAN's masses and an electronic permittivity of 12.91 by perturbation theory. It gives a binding energy of 0.01 eV. The exciton's brightness isn't calculated.", "Optical gap: 0.67 eV, with a numerical error of about 0.07 eV. The binding energy is taken off the band gap, which lies a little under the least direct one.", "Spin–orbit coupling narrows r²SCAN's gap by 0.21 eV, which isn't included."], "on_the_method": {"caveats": ["The bands' curvature at r²SCAN's least direct gap suggests an exciton with a radius of 72 Å, too wide for the equation's k-meshes, so the equation wasn't tried. The Wannier–Mott model stands in, with r²SCAN's masses and an electronic permittivity of 12.91 by perturbation theory. It gives a binding energy of 0.01 eV."], "uncertainty_of_the_calculation": {"optical gap": "0.07 eV"}}}, "run_times": {"this_calculation": ["G₀W₀@r²SCAN quasiparticle energies with their ground state, 5 runs (5 atoms): from 8 s (4 k-points, 383 bands, 100 eV screening cutoff) to 35 s (4 k-points, 1,484 bands, 260 eV screening cutoff) on 4 vCPUs (Intel Xeon), summing to 1.7 min.", "G₀W₀@r²SCAN quasiparticle energies with their ground state (5 atoms, 108 k-points, 383 bands, 100 eV screening cutoff): 21 s on 16 vCPUs (Intel Xeon).", "r²SCAN+rVV10 single point with band energies (5 atoms, 196 k-points, bands at 25 k-points): 13 s on 4 vCPUs (Intel Xeon).", "r²SCAN single point, 2 runs (5 atoms): 5 s (75 k-points) and 6 s (288 k-points) on 4 vCPUs (AMD EPYC).", "r²SCAN single point with band energies, 8 runs (5 atoms): from 6 s (196 k-points, bands at 18 k-points) to 17 s (288 k-points, bands at 53 k-points) on 4 vCPUs, summing to 73 s.", "r²SCAN DFPT permittivity and Born charges with their ground state (5 atoms, 600 k-points, 3,240-point non-uniform k-mesh for the field's response in a reduced basis): 5.8 min on 16 vCPUs (AMD EPYC).", "r²SCAN+SOC single point with band energies (5 atoms, 144 k-points, with a search for the band edges over many further k-points): 14 s on 16 vCPUs (Intel Xeon).", "r²SCAN+SOC single point with band energies (5 atoms, 144 k-points, bands at 8 k-points): 21 s on 4 vCPUs (Intel Xeon).", "Together these used 1.9 vCPU-hours."]}}